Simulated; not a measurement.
{"formula": "Cu8Zn2Al", "space_group": "C2/m", "property": "optical response and colour of a metal", "method": {"name": "r²SCAN", "program": "dft", "known_error": "In our tests on 21 metals, its reflectance near 633 nm missed the measured one by 4 percentage points in the median, but by 19 to 28 in copper, TiN and AuAl₂, and in an earlier test by 38 in VN."}, "notes": ["The spectrum is that of independent particles, without local fields or spin–orbit coupling. The free electrons' damping isn't calculated, but taken as 0.1 eV. The transitions between bands are smeared by 0.1 eV, and their lifetimes, which would smooth peaks and dips, are left out.", "A reflectance is a flat surface's at normal incidence, and the colour is that of its mirror reflection in daylight. They and ε are means over polarisations. The film is free-standing and has that mean ε, and the sunlight is AM1.5G. The sphere is far smaller than the wavelength, and a value for a range is a mean over photon energy. The dip is the lowest clear local minimum from 390 to 750 nm, and its place is only rough.", "r²SCAN puts the filled d bands of Cu too high, so any transitions from them begin too low, in a true metal by some tenths of an eV.", "The lowest plasmon is taken as the first energy at which ε₁ rises through zero with an ε₂ under 2, or under 5 if that zero is sharp. The strongest peak of energy loss can lie far higher. Over 8 eV ε₁ often grazes zero, so the plasmon can be many eV wide, and another zero could have counted. Its energy hasn't been tested against measurement."], "values": {"unscreened_plasma_energy_of_free_electrons_eV": 8.33, "least_unscreened_plasma_energy_over_polarisations_eV": 7.84, "polarisation_of_plasmon_and_onset": "none, as they are those of the mean ε", "lowest_plasmon_eV": 12.17, "interband_onset_eV": null, "reflectance_percent": {"450 nm": 41, "550 nm": 77, "633 nm": 92, "650 nm": 93}, "permittivity_at_633_nm": {"ε1": -16, "ε2": 2.7}, "dip_in_reflectance": {"wavelength_nm": 470, "reflectance_percent": 39}, "interband_ε2": {"0.5 eV": 52, "0.75 eV": 40, "1 eV": 15, "1.25 eV": 6.5, "1.5 eV": 3.6, "2 eV": 1.8, "3 eV": 11, "5 eV": 6.0}, "plasmonic_quality_−ε1/ε2_at_633_nm": 5.8, "colour_CIELAB": {"L*": 90, "a*": 5, "b*": 31, "C*": 32}, "sunlight_absorbed_by_an_opaque_piece_percent": 18, "daylight_through_a_10_nm_film_percent": 56, "width_of_hyperbolic_range_eV": 0.0, "absorption_of_a_small_sphere_in_water_um2_per_um3": {"400 to 700 nm": 27, "700 to 1350 nm": 0.72}, "mean_interband_ε2_from_800_to_2500_nm": 21}, "structure": {"cell": {"a": 13.051, "b": 3.648, "c": 5.788, "beta": 106.26}, "sites": [["Cu", "4i", 0.0902, 0, 0.4526], ["Cu", "4i", 0.1809, 0, 0.9127], ["Cu", "4i", 0.3633, 0, 0.8171], ["Cu", "4i", 0.4556, 0, 0.2747], ["Zn", "4i", 0.276, 0, 0.3575], ["Al", "2a", 0, 0, 0]], "relaxed_in": "r²SCAN", "starting_structure": "a guess, made by putting other elements into a known structure and scaling its cell"}, "ground_state": {"method": "r²SCAN", "program": "dft", "energy_above_hull_meV_per_atom": 7, "magnetic_order": "none"}, "notes_on_the_results": {"notes": ["The free electrons' plasma energy is 8.33 eV (8.6 along b, 8.6 at 39° from a and 7.8 at 23° from c). With the transitions between bands, the lowest plasmon lies at 12.17 eV, where the mean ε₁ rises through zero and ε₂, with the free electrons' part, is 1.6.", "Up to 8 eV, the mean ε₂ of the transitions between bands has a local peak of 11 at 3.1 eV. It is already over 1 at 0.3 eV, the lowest energy that is looked at, so no onset is given. A clear window, in which it stays under 1 just above the plasmon, is looked for only where the plasmon lies under 5 eV.", "Between 0.5 and 5 eV, a small sphere of it in water absorbs with its most prominent peak at 2.43 eV, where its cross-section for each volume is 57 μm² per μm³ and ε is −4.0 + 4.3i for the polarisation that absorbs most. By 5 eV that cross-section has risen further, to 87. The sphere's plasmon needs ε₁ near −3.5 and a small ε₂."]}, "run_times": {"this_property": ["r²SCAN single point with independent-particle optics (11 atoms, 450 k-points, 135 bands, k·p interpolation between the k-points): 92 s on 16 vCPUs (AMD EPYC)."]}}